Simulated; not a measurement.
{"material": "amorphous Zr₅₁Nb₄₉ oxide", "family": "amorphous high-κ oxides", "design": {"base": "Zr", "second": "Nb", "second_percent": 49, "third": null, "third_percent": 0, "fourth": null, "fourth_percent": 0, "nitrogen": 0}, "nominal_atomic_percent": {"Nb": 15.1, "O": 69.18, "Zr": 15.72}, "method": "The learned potential PET-MAD-S 1.6 cooled 6 melts of about 102 atoms (starting temperature 3700 to 4200 K) at 81 to 91 K/ps, with its pressure corrected to DFT's, to 45% of their starting temperature, and then to 300 K in a few ps. r²SCAN+rVV10 then relaxed each glass's atoms and volume at 0 K. Springs kept the hot anions from pairing. So fast a quench leaves more disorder than a real glass has, and the composition may really crystallise or unmix. VASP then calculated the cells in r²SCAN+rVV10 at one k-point, without spin. A cell counts as relaxed if no force is over 0.15 eV/Å. A learned potential proposes how the ions follow a strain or a field, and directions in which it slides are pinned. That can leave one cell's modulus a fifth too high. The moduli are Voigt's averages, an upper bound. Neighbours are counted within 1.32 times the cation's usual distance to its three nearest anions, and their means are over the cations. The mean bond length averages each kind of bond's median. The formation energy is from the elements' crystals and molecules, whose runs had their own cutoff and k-meshes, with no correction. The electrons' responses are plain r²SCAN's. The spectrum is of independent electrons on a finer mesh, with the empty bands raised by HSE06's shift. Tauc's line is fitted where α is 30,000 to 200,000 per cm, and no gap is given where it ends well below the cells' lowest transitions. The index is at 633 nm, from ε∞ in a finite field, with that spectrum's dispersion.", "check_against_measurements": {"summary": "Against measurements on dense films and bulk glasses of oxides and oxynitrides, this method's mean error, and its root-mean-square error in a change, were: density 1% low and 5% (45 cases); Young's modulus 18% low and 21% (29 cases); index 1% high and 3% (34 cases); dielectric constant κ 3% low and 37% (76 cases); Tauc gap 13% low and 23% (31 cases, and 1 with no value). Over amorphous materials of all sorts, they were 1% high and 2% for 50 bond lengths, and 1% high and 13% for 53 coordination numbers. No formation energy or thermal conductivity was compared.", "properties": {"density": {"bar": "met", "least_change_taken_as_resolved": "12%"}, "Young's modulus": {"bar": "missed, with an error in a change of 21% (23% among films), against a bar of 11% and 64% for predicting no change", "least_change_taken_as_resolved": "26%"}, "refractive index": {"bar": "missed, with an error in a change of 4.1% among films, against a bar of 3.5% and 19% for predicting no change", "least_change_taken_as_resolved": "7%"}, "dielectric constant κ": {"bar": "missed, with an error in a change of 37% (45% among films), against a bar of 15% and 90% for predicting no change", "least_change_taken_as_resolved": "57%"}, "Tauc gap": {"bar": "missed, with an error in a change of 23%, against a bar of 9% and 39% for predicting no change", "least_change_taken_as_resolved": "26%"}, "mean bond length": {"bar": "missed, with an error in a change of 2.7% among films, against a bar of 2% and 22% for predicting no change", "least_change_taken_as_resolved": "4%"}, "mean coordination number": {"bar": "missed, with an error in a change of 13% (15% among films), against a bar of 10% and 69% for predicting no change", "least_change_taken_as_resolved": "17%"}}}, "known_limit": "In the comparison with measurements, five of nine films with much La or Zr had a calculated κ of 1.6 to 1.8 times the measured one, though two of LaLuO₃ had a third too little. So a rise in κ that comes from adding either may not be real.", "density_g_per_cm3": {"mean": 5.009, "standard_error": 0.04, "cells": 6}, "youngs_modulus_gpa": {"mean": 108.029, "standard_error": 3.513, "cells": 6}, "refractive_index": {"mean": 2.21, "standard_error": 0.014, "cells": 4}, "static_dielectric_constant": {"mean": 23.131, "standard_error": 0.67, "cells": 4}, "tauc_gap_ev": {"mean": 4.315, "standard_error": 0.048, "cells": 4}, "mean_coordination": {"mean": 6.245, "standard_error": 0.057, "cells": 6}, "mean_bond_length_angstrom": {"mean": 2.068, "standard_error": 0.002, "cells": 6}, "formation_energy_ev_per_atom": {"mean": -3.236, "standard_error": 0.008, "cells": 6}, "reuss_lower_bound_on_youngs_modulus_gpa": 98.194, "neighbours": {"Nb": {"O": {"number": 5.804, "median_distance_angstrom": 1.977}}, "O": {"Nb": {"number": 1.265, "median_distance_angstrom": 1.977}, "Zr": {"number": 1.517, "median_distance_angstrom": 2.144}}, "Zr": {"O": {"number": 6.667, "median_distance_angstrom": 2.144}}}, "spectrum": {"note": "Near and below the gap it includes the defect states that so fast a quench leaves.", "photon_energy_ev": [3.3, 3.8, 4.3, 4.8, 5.3, 5.8, 6.3, 6.8, 7.3], "epsilon_2": [0.0, 0.0, 0.03, 0.597, 2.095, 4.007, 5.278, 5.813, 5.792]}, "notes_on_the_results": {"remarks": ["HSE06's highest filled and lowest empty levels at Γ, which may be a defect's, lie 4.16, 4.51, 4.14, 4.45 eV apart in the cells. It puts the six levels on each side of the gap 1.08 eV further apart, on average, than r²SCAN does.", "Tauc's line is fitted to the cells' mean r²SCAN spectrum of independent electrons, raised by that much, where α is 30,000 to 200,000 cm⁻¹. α first reaches 10,000 cm⁻¹ at 4.55 eV and 100,000 cm⁻¹ at 5.00 eV.", "The cells' own indices are 2.173, 2.220, 2.211, 2.237, and those cells' mean density is 4.999 g/cm³."]}, "run_times": ["melt and quench on the learned potential PET-MAD-S 1.6 (with VASP's single points, to correct its pressure), 6 runs (97 to 104 atoms): 6,496 to 9,481 s each on 4 vCPUs (AMD EPYC).", "r²SCAN+rVV10 relaxation in VASP, 6 runs (97 to 104 atoms): 423 to 1,156 s each on 16 vCPUs (AMD EPYC, Intel Xeon).", "r²SCAN response to a field in VASP, 4 runs (97 to 104 atoms): 2,808 to 4,206 s each on 16 vCPUs (AMD EPYC).", "r²SCAN+rVV10 force constants in VASP, 4 runs (97 to 104 atoms): 559 to 879 s each on 16 vCPUs (AMD EPYC, Intel Xeon).", "r²SCAN+rVV10 elastic constants in VASP, 6 runs (97 to 104 atoms): 900 to 1,486 s each on 16 vCPUs (AMD EPYC, Intel Xeon).", "HSE06 levels in VASP, 4 runs (97 to 104 atoms): 270 to 340 s each on 16 vCPUs (AMD EPYC, Intel Xeon).", "r²SCAN optical spectrum in VASP, 4 runs (97 to 104 atoms): 710 to 1,347 s each on 16 vCPUs (AMD EPYC)."]}